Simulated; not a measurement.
{"material": "amorphous Nb₅₉Ta₂₄Ge₁₇ oxide", "family": "optical oxide films and glasses", "design": {"base": "Nb", "second": "Ge", "second_percent": 17, "third": "Ta", "third_percent": 24, "fourth": null, "fourth_percent": 0}, "nominal_atomic_percent": {"Ge": 4.98, "Nb": 17.28, "O": 70.72, "Ta": 7.03}, "method": "One cell of this glass, which learned potentials quenched from the melt and DFT then relaxed. One cell's values scatter about the glass's. Springs kept the hot anions from pairing. So fast a quench leaves more disorder than a real glass has, and the composition may really crystallise or unmix. VASP then calculated the cells in r²SCAN+rVV10 at one k-point, without spin. A cell counts as relaxed if no force is over 0.15 eV/Å. A learned potential proposes how the ions follow a strain or a field, and directions in which it slides are pinned. That can leave one cell's modulus a fifth too high. The moduli are Voigt's averages, an upper bound. Neighbours are counted within 1.32 times the cation's usual distance to its three nearest anions, and their means are over the cations. The mean bond length averages each kind of bond's median. The formation energy is from the elements' crystals and molecules, whose runs had their own cutoff and k-meshes, with no correction. The electrons' responses are plain r²SCAN's. The spectrum is of independent electrons on a finer mesh, with the empty bands raised by HSE06's shift. Tauc's line is fitted where α is 30,000 to 200,000 per cm, and no gap is given where it ends well below the cells' lowest transitions. The index is at 633 nm, from ε∞ in a finite field, with that spectrum's dispersion.", "check_against_measurements": {"summary": "Against measurements on dense films and bulk glasses of oxides and oxynitrides, this method's mean error, and its root-mean-square error in a change, were: density 1% low and 5% (45 cases); Young's modulus 18% low and 21% (29 cases); index 1% high and 3% (34 cases); dielectric constant κ 3% low and 37% (76 cases); Tauc gap 13% low and 23% (31 cases, and 1 with no value). Over amorphous materials of all sorts, they were 1% high and 2% for 50 bond lengths, and 1% high and 13% for 53 coordination numbers. No formation energy or thermal conductivity was compared.", "properties": {"density": {"bar": "met", "least_change_taken_as_resolved": "12%"}, "Young's modulus": {"bar": "missed, with an error in a change of 21% (23% among films), against a bar of 11% and 64% for predicting no change", "least_change_taken_as_resolved": "26%"}, "refractive index": {"bar": "missed, with an error in a change of 4.1% among films, against a bar of 3.5% and 19% for predicting no change", "least_change_taken_as_resolved": "7%"}, "dielectric constant κ": {"bar": "missed, with an error in a change of 37% (45% among films), against a bar of 15% and 90% for predicting no change", "least_change_taken_as_resolved": "57%"}, "Tauc gap": {"bar": "missed, with an error in a change of 23%, against a bar of 9% and 39% for predicting no change", "least_change_taken_as_resolved": "26%"}, "mean bond length": {"bar": "missed, with an error in a change of 2.7% among films, against a bar of 2% and 22% for predicting no change", "least_change_taken_as_resolved": "4%"}, "mean coordination number": {"bar": "missed, with an error in a change of 13% (15% among films), against a bar of 10% and 69% for predicting no change", "least_change_taken_as_resolved": "17%"}}}, "atoms_in_the_cell": {"Ge": 5, "Nb": 17, "O": 70, "Ta": 7}, "density_g_per_cm3": 4.59, "youngs_modulus_gpa": 62.366, "mean_coordination": 5.069, "mean_bond_length_angstrom": 1.908, "formation_energy_ev_per_atom": -2.696, "bulk_modulus_gpa": 41.754, "shear_modulus_gpa": 24.925, "failures": [], "structure_from_the_learned_potential": {"cubic_cell_side_angstrom": 11.581, "positions_angstrom": {"Ge": [[7.225, 5.13, 6.24], [6.257, 1.508, 0.721], [4.678, 3.869, 3.521], [6.483, 9.585, 3.437], [2.83, 1.339, 3.687]], "Nb": [[5.082, 10.032, 11.356], [3.234, 9.905, 7.843], [0.419, 3.929, 10.894], [11.095, 10.024, 3.279], [3.175, 6.421, 9.24], [11.565, 1.856, 2.295], [3.246, 2.668, 0.435], [6.313, 10.83, 6.546], [8.551, 9.806, 0.741], [4.622, 2.724, 6.171], [10.517, 5.422, 5.634], [7.992, 2.624, 3.521], [8.097, 0.054, 9.828], [9.873, 3.001, 8.212], [11.209, 9.051, 6.83], [9.659, 0.513, 6.027], [3.678, 6.088, 1.197]], "O": [[2.969, 11.294, 3.154], [6.048, 2.988, 4.219], [6.248, 0.116, 8.978], [3.264, 0.171, 8.292], [0.089, 8.3, 8.643], [9.915, 2.329, 2.965], [3.817, 1.521, 10.528], [5.172, 0.14, 0.798], [6.727, 9.096, 7.183], [5.202, 5.929, 0.142], [6.994, 10.346, 11.126], [11.032, 2.869, 9.724], [8.79, 4.444, 5.861], [7.348, 10.327, 2.131], [3.302, 9.895, 0.699], [8.137, 11.32, 6.789], [8.316, 1.698, 5.074], [4.718, 5.371, 8.966], [7.528, 6.516, 1.652], [6.75, 7.758, 9.717], [10.821, 10.892, 6.98], [5.603, 8.375, 0.506], [1.89, 1.675, 1.123], [9.863, 9.255, 2.18], [1.641, 9.652, 7.008], [1.174, 9.387, 2.724], [3.008, 7.532, 2.18], [2.184, 3.527, 10.529], [8.493, 8.15, 0.006], [3.438, 7.986, 8.334], [10.469, 2.124, 6.639], [8.252, 3.732, 8.542], [9.172, 1.193, 8.809], [4.806, 9.242, 3.207], [5.823, 2.889, 9.389], [9.416, 6.903, 8.931], [4.443, 10.099, 6.5], [8.107, 4.427, 3.115], [7.299, 5.285, 10.511], [2.828, 6.73, 11.029], [4.312, 9.909, 9.735], [7.19, 6.142, 7.67], [10.728, 4.705, 7.682], [1.602, 5.785, 8.565], [4.775, 5.333, 2.66], [7.272, 1.598, 2.153], [3.686, 2.578, 2.711], [8.507, 9.846, 9.097], [11.385, 5.626, 10.461], [9.407, 8.559, 6.931], [7.423, 8.2, 3.843], [11.419, 3.333, 0.957], [5.194, 2.898, 0.715], [3.563, 1.423, 5.239], [9.619, 6.481, 4.223], [7.431, 1.425, 11.02], [1.151, 1.874, 3.766], [6.613, 5.882, 4.81], [9.39, 11.11, 11.298], [11.337, 0.071, 2.034], [10.23, 11.421, 4.395], [11.419, 6.85, 6.621], [11.272, 9.057, 4.9], [0.042, 4.469, 4.761], [6.479, 10.791, 4.713], [6.119, 3.939, 6.908], [5.596, 1.115, 6.842], [3.872, 4.101, 5.074], [2.711, 4.497, 1.142], [3.773, 2.752, 7.778]], "Ta": [[6.841, 6.927, 11.464], [11.225, 6.483, 8.65], [4.693, 1.331, 8.879], [7.903, 6.376, 3.475], [3.072, 9.497, 2.445], [6.482, 4.569, 8.991], [8.016, 8.204, 8.344]]}}, "structure_relaxed_by_dft": {"cubic_cell_side_angstrom": 11.613, "positions_angstrom": {"Ge": [[7.234, 5.127, 6.231], [6.272, 1.573, 0.717], [4.74, 3.761, 3.44], [6.428, 9.612, 3.472], [2.819, 1.275, 3.691]], "Nb": [[5.096, 10.141, 11.481], [3.239, 9.961, 7.966], [0.453, 3.966, 10.913], [11.14, 10.071, 3.262], [3.161, 6.415, 9.369], [0.016, 1.857, 2.251], [3.273, 2.607, 0.439], [6.386, 10.843, 6.645], [8.515, 9.893, 0.796], [4.624, 2.7, 6.154], [10.527, 5.479, 5.644], [8.069, 2.619, 3.496], [8.122, 0.077, 9.855], [9.903, 3.037, 8.243], [11.286, 9.097, 6.848], [9.743, 0.543, 6.033], [3.656, 6.027, 1.246]], "O": [[2.779, 11.234, 3.208], [6.118, 2.929, 4.178], [6.344, 0.081, 8.849], [3.241, 0.214, 8.276], [0.093, 8.324, 8.669], [9.976, 2.317, 2.925], [3.894, 1.536, 10.53], [5.127, 0.24, 0.859], [6.823, 9.082, 7.183], [5.139, 6.044, 0.126], [6.976, 10.46, 11.155], [11.112, 2.911, 9.718], [8.821, 4.459, 5.889], [7.207, 10.385, 2.121], [3.302, 9.893, 0.75], [8.212, 11.353, 6.763], [8.406, 1.695, 5.053], [4.722, 5.412, 9.0], [7.558, 6.49, 1.607], [6.8, 7.79, 9.741], [10.891, 10.938, 7.006], [5.646, 8.448, 0.522], [1.881, 1.628, 1.086], [9.769, 9.384, 2.264], [1.686, 9.647, 7.057], [1.08, 9.273, 2.612], [3.019, 7.476, 2.238], [2.233, 3.555, 10.592], [8.462, 8.254, 0.042], [3.388, 8.095, 8.686], [10.511, 2.164, 6.676], [8.276, 3.771, 8.565], [9.188, 1.236, 8.829], [4.743, 9.286, 3.257], [5.836, 2.884, 9.315], [9.449, 6.918, 8.948], [4.521, 10.068, 6.689], [8.166, 4.433, 3.137], [7.232, 5.3, 10.553], [2.685, 6.557, 11.154], [4.374, 10.164, 9.833], [7.191, 6.132, 7.68], [10.75, 4.751, 7.694], [1.627, 5.819, 8.575], [4.861, 5.262, 2.622], [7.372, 1.617, 2.087], [3.771, 2.411, 2.66], [8.546, 9.894, 9.151], [11.435, 5.653, 10.468], [9.481, 8.612, 6.975], [7.372, 8.202, 3.782], [11.466, 3.354, 0.929], [5.231, 2.984, 0.716], [3.567, 1.36, 5.235], [9.611, 6.526, 4.235], [7.375, 1.457, 10.98], [1.177, 1.938, 3.722], [6.628, 5.88, 4.791], [9.371, 11.182, 11.368], [11.405, 0.05, 2.026], [10.389, 11.51, 4.423], [11.458, 6.896, 6.63], [11.352, 9.142, 4.912], [0.015, 4.507, 4.78], [6.473, 10.769, 4.789], [6.108, 3.942, 6.882], [5.6, 1.111, 6.811], [3.896, 4.017, 4.978], [2.742, 4.395, 1.233], [3.782, 2.72, 7.766]], "Ta": [[6.826, 6.977, 11.497], [11.277, 6.499, 8.655], [4.74, 1.312, 8.859], [7.911, 6.382, 3.452], [3.004, 9.444, 2.472], [6.487, 4.605, 8.986], [8.089, 8.244, 8.39]]}}, "run_times": ["melt and quench on the learned potential PET-MAD-S 1.6 (with VASP's single points, to correct its pressure), 6 runs (99 atoms): 8,221 to 9,141 s each on 4 vCPUs (AMD EPYC).", "r²SCAN+rVV10 relaxation in VASP, 6 runs (99 atoms): 835 to 2,676 s each on 16 vCPUs (AMD EPYC, Intel Xeon).", "r²SCAN response to a field in VASP, 4 runs (99 atoms): 2,319 to 5,296 s each on 16 vCPUs (AMD EPYC, Intel Xeon).", "r²SCAN response to a field in VASP (again, by damped steps, as the Born charges had missed their sum rule), 2 runs (99 atoms): 3,129 to 4,460 s each on 16 vCPUs (AMD EPYC, Intel Xeon).", "r²SCAN+rVV10 force constants in VASP, 4 runs (99 atoms): 830 to 2,583 s each on 16 vCPUs (AMD EPYC).", "r²SCAN+rVV10 elastic constants in VASP, 6 runs (99 atoms): 1,465 to 4,673 s each on 16 vCPUs (AMD EPYC, Intel Xeon).", "HSE06 levels in VASP, 4 runs (99 atoms): 260 to 458 s each on 16 vCPUs (AMD EPYC, Intel Xeon).", "r²SCAN optical spectrum in VASP, 4 runs (99 atoms): 718 to 1,378 s each on 16 vCPUs (AMD EPYC, Intel Xeon)."]}